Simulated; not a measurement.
{"formula": "ZnGa2Se4", "space_group": "P-42m", "property": "point defect", "of": {"defect": "Se on Zn's site"}, "method": {"name": "DD-RSH-CAM supercell at one k-point, with the atoms held where r²SCAN left them after a search in PBEsol, and corrected for its size", "program": "VASP 6.6.1, with our DFT code for the band gap and the permittivities, and pydefect 0.10.1 for the correction"}, "notes": ["Charges from +4 to −2 were calculated, in a supercell of 56 atoms whose images lie 11.3 Å apart. There, at one mean-value k-point, away from Γ, VASP relaxed 24 defect structures with PBEsol, and then, with r²SCAN, the best at each charge that the defect held. A relaxation stops, often at its first step in the second functional, once it is predicted to gain under 4 meV more in the first or 8 meV in the second, and that gain is counted. One that runs out of steps may have up to 50 meV left. The size correction (after Kumagai and Oba) uses a static permittivity of 9.9 to 10.2 by axis.", "Only the nearest neighbours are listed, so longer bonds may be left out.", "The remaining notes are on the crystal's structure and ground state.", "The gap in r²SCAN is typically 20 to 30% too narrow, by our tests."], "caution": "Some of these results are doubtful; see the notes after them.", "structure": {"cell": {"a": 5.463, "c": 5.635}, "sites": [["Zn", "1a", 0, 0, 0], ["Ga", "2f", 0.5, 0, 0.5], ["Se", "4n", 0.2659, 0.2659, 0.2394]], "relaxed_in": "r²SCAN", "starting_structure": "a calculated one from the Alexandria database"}, "values": {"host_band_gap_eV": 2.6, "stable_charges": [2, 1, 0, -1, -2], "transition_levels": [{"charges": "+2/+1", "above_valence_band_eV": 0.54, "below_conduction_band_eV": 2.06}, {"charges": "+1/0", "above_valence_band_eV": 0.9, "below_conduction_band_eV": 1.7}, {"charges": "0/-1", "above_valence_band_eV": 1.99, "below_conduction_band_eV": 0.61}, {"charges": "-1/-2", "above_valence_band_eV": 2.22, "below_conduction_band_eV": 0.38}]}, "ground_state": {"method": "r²SCAN", "program": "our DFT code", "energy_above_hull_meV_per_atom": 9, "magnetic_order": "none"}, "notes_on_the_results": {"notes": ["VASP then ran DD-RSH-CAM on five of the defect's structures and on the perfect cell, with the atoms held. Those are the states that were stable in r²SCAN or might become so, and the hybrid hasn't tested any other charge. The valence-band top is the perfect cell's highest level, moved by r²SCAN's step from its k-point to the true top, and the gap of 2.6 eV is DD-RSH-CAM's by our DFT code. DD-RSH-CAM's share of exact exchange falls from 100% at short range to 15% at long range, which is the inverse of the crystal's electronic permittivity, and is half way between at 0.4 Å.", "As the Fermi level rises through the gap, the defect's charge goes from +2 to +1, then 0, then −1, then −2. (+2/+1) lies 0.54 eV above the valence-band top and 2.06 eV below the conduction-band bottom. (+1/0) lies 0.90 eV above the valence-band top and 1.70 eV below the conduction-band bottom. (0/−1) lies 1.99 eV above the valence-band top and 0.61 eV below the conduction-band bottom. (−1/−2) lies 2.22 eV above the valence-band top and 0.38 eV below the conduction-band bottom.", "Counting from the valence-band top, the study from r²SCAN's energies, in HSE06's gap of 2.2 eV, has (+2/+1) at 0.37 eV; (+1/0) at 0.73 eV; (0/−1) at 1.70 eV; (−1/−2) at 1.91 eV. That puts (+2/+1) 1.80 eV, (+1/0) 1.44 eV, (0/−1) 0.47 eV and (−1/−2) 0.26 eV below HSE06's conduction-band bottom.", "At a charge of +2, it has 4 Se at 2.53 to 2.73 Å, where Zn had 4 Se at 2.46 Å. At a charge of +1, with one unpaired electron and 83% of the atoms' spin on two Se, it has 4 Se at 2.56 to 3.10 Å, where Zn had 4 Se at 2.46 Å, and lies 0.6 Å off the site. At a charge of 0, it has 3 Se at 2.53 to 2.63 Å, where Zn had 4 Se at 2.46 Å (of which 1 Se is now 3.36 Å away), and lies 0.8 Å off the site. At a charge of −1, with one unpaired electron and 63% of the atoms' spin on one Se, it has 3 Se at 2.54 to 3.08 Å, where Zn had 4 Se at 2.46 Å (of which 1 Se is now 3.33 Å away), and lies 1.0 Å off the site. At a charge of −2, it has 2 Ga at 2.58 to 2.65 Å and 2 Se at 2.58 to 2.66 Å, where Zn had 4 Se at 2.46 Å (of which 2 Se are now 3.44 Å away), and lies 1.4 Å off the site, and one Se atom has moved 1.0 Å away from the defect's site.", "The charge −1 is stable by only 0.12 eV, which is within this method's error, so it may not be stable at all.", "The remaining notes are on the crystal's structure and ground state.", "The crystal lies 9 meV per atom above another structure of this formula, one from the Materials Project in space group I-4."], "on_the_method": {"known_error": "This sort of defect wasn't checked systematically, but donors' levels deeper than 0.1 eV were 0.4 eV from measured ones on average, and anion vacancies' 0.2 eV."}}, "run_times": {"this_property": ["Our DFT code, r²SCAN DFPT permittivity and Born charges with their ground state (7 atoms, 5×5×5 k-mesh, further k-points of its own for the field's response): 19 s on 16 vCPUs (AMD EPYC).", "Our DFT code, RPA@r²SCAN dielectric matrix at one q-point with its ground state (7 atoms, 2 k-points, 702 empty bands, 150 eV screening cutoff): 9 s on 16 vCPUs (Intel Xeon).", "Our DFT code, DD-RSH-CAM single point (7 atoms, 54 k-points): 13 s on 16 vCPUs (AMD EPYC).", "Our DFT code, DD-RSH-CAM's screened stand-in single point with band energies, 2 runs (7 atoms, 54 k-points, bands at 1 k-point): 44 to 45 s each on 16 vCPUs (Intel Xeon).", "Our DFT code, r²SCAN single point (7 atoms, 54 k-points): 7 s on 4 vCPUs (Intel Xeon).", "Our DFT code, HSE06 single point with band energies, 2 runs (7 atoms, 54 k-points, bands at 1 k-point): 20 to 42 s each on 16 vCPUs.", "Our DFT code, r²SCAN single point with band energies (7 atoms, 108 k-points, bands at 4 k-points): 8 s on 4 vCPUs (Intel Xeon).", "Our DFT code, r²SCAN DFPT Γ-point phonons, permittivity and Born charges with their ground state (7 atoms, 5×5×5 k-mesh, further k-points of its own for the field's response): 29 s on 16 vCPUs (AMD EPYC).", "pydefect, finite-size charge corrections, 27 runs: 2 to 3 s each on 4 vCPUs, summing to 57 s.", "Its runs, timed or not, include those on the perfect crystal, and the semilocal search for the defect's structures."]}}